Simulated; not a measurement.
{"formula": "TiTa2Se4", "space_group": "C2/m", "property": "magnetic ground state among collinear orders", "method": {"name": "r²SCAN", "program": "dft", "known_error": "On metals with no moment on V to Ni or in an f shell in our tests, it told rightly whether a magnet has a net moment or is an antiferromagnet in 4 of 7, gave moments to 7 of 18 that have no magnetic order, and made weak magnets' moments several times too large. Its competing phases and elements may have used any of our builds. Put on one zero, their energies agreed within 0.13 meV per atom in nine of ten, but about one magnetic run in fifty ended in another state."}, "notes": ["The moments are spins alone, and a site's is that within a sphere whose radius is about 0.4 of its atom's shortest bond.", "The values with spin–orbit coupling rest on a further run, with no atom moved and the spins started along c. All the others leave it out.", "The polarisation is averaged over about 0.1 eV.", "Without a U, r²SCAN can turn an insulating sulfide or selenide with moments into a metal, as r²SCAN did GaV₄S₈ in our tests, though most such metals had no gap in HSE06 either.", "r²SCAN can give a metal moments that are too large, or that the real one lacks, and can choose the wrong order."], "caution": "Some of these results are doubtful; see the notes after them.", "values": {"magnetic_order": "ferromagnetic", "kind_of_order_is_decided_in_this_method": false, "net_moment_μB_per_formula_unit": 1.34, "magnetisation_T": 0.11, "site_moments_μB": {"Ti": 1.04}, "spin_polarisation_at_fermi_level_percent": 36, "with_spin_orbit": {"sizes_of_spin_moments_μB": {"Ti": 1.04}, "net_spin_moment_μB_per_formula_unit": 1.39}, "without_it_on_the_same_k_points": {"sizes_of_spin_moments_μB": {"Ti": 1.04}, "net_spin_moment_μB_per_formula_unit": 1.39}, "list_of_orders": [{"order": "parallel spins", "energy_meV_per_magnetic_atom": 0}, {"order": "spins opposed in none of the Ti–Ti pairs at 3.47 Å, half at 6.31 Å and half at 7.23 Å", "energy_meV_per_magnetic_atom": 3.2}, {"order": "spins opposed in none of the Ti–Ti pairs at 3.47 Å, all at 6.31 Å and all at 7.23 Å", "energy_meV_per_magnetic_atom": 4.1}, {"order": "spins opposed in none of the Ti–Ti pairs at 3.47 Å, none at 6.31 Å and all at 7.23 Å", "energy_meV_per_magnetic_atom": 11.5}, {"order": "spins opposed in all of the Ti–Ti pairs at 3.47 Å, all at 6.31 Å and half at 7.23 Å", "energy_meV_per_magnetic_atom": 43}]}, "structure": {"cell": {"a": 14.041, "b": 3.469, "c": 6.311, "beta": 114.68}, "sites": [["Ti", "2a", 0, 0, 0], ["Ta", "4i", 0.2559, 0, 0.3233], ["Se", "4i", 0.103, 0, 0.449], ["Se", "4i", 0.36, 0, 0.0207]], "relaxed_in": "r²SCAN", "starting_structure": "a calculated one from the Alexandria database"}, "ground_state": {"method": "r²SCAN", "program": "dft", "energy_above_hull_meV_per_atom": 34}, "notes_on_the_results": {"notes": ["By their coarse meshes of k-points, the list's energies can be several meV off.", "The magnetic order is undecided, since the lowest states are too close to rank with confidence. One of them has opposed spins and no net moment, and the values are for another.", "This is the lowest state found from ten collinear starts. The list's distances and energies, per Ti, are from rougher runs with fewer k-points, on the structure relaxed from parallel spins. With the two compared states relaxed and with the full k-points, the best other state of short period (spins opposed in none of the pairs at 3.47 Å, all at 6.31 Å and all at 7.23 Å) lies 4.8 meV per Ti higher. An order that turns over less often, as with two layers up and two down, or unevenly, as with one spin in four, lies closer to parallel spins, at +3.1 meV per Ti with the full k-points, but isn't counted as the best other state. The list leaves out further states, from +18.1 up."]}}